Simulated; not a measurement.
{"formula": "WB2", "space_group": "P6_3/mmc", "property": "core-level shift in X-ray photoemission", "of": {"line": "B 1s", "reference": "ZrB₂, in space group 191"}, "method": {"name": "r²SCAN without spin–orbit coupling, with a core electron lifted to the Fermi level on one atom in a supercell of 108 atoms, and the valence electrons relaxed (ΔSCF). Our own script subtracts the reference crystal's result", "program": "VASP 6.6.1", "known_error": "In our tests on 43 lines of metals it missed the measured shifts by 0.3 eV on average, and Pd's and Pt's in intermetallics were about 0.6 too high."}, "notes": ["The sites of B are numbered as the structure lists them, and a value without a site is the mean over its atoms.", "A positive shift is a higher binding energy than the reference's. The initial-state part is from the level's depth in the ground state, and the screening part is positive where the hole is screened less well than in the reference. Satellites, vibrations and surfaces are left out.", "The level's depth is from the crystal's own cell, and the screening part from two runs of the supercell with the same settings, with the hole and without. There the hole's atom is a species of its own, and the others may have softer PAW files.", "The reference was calculated at its measured structure.", "The remaining notes are on the crystal's structure and ground state.", "A real form can lie above another if it is made at high pressure or temperature. DFT can also misrank two forms, as r²SCAN puts rutile above anatase, and hcp Co above bcc."], "values": {"binding_energy_from_the_fermi_level_eV": 188.53, "binding_energy_shift_eV": 0.63, "initial_state_part_eV": 0.64, "screening_part_eV": -0.01, "binding_energy_from_the_fermi_level_by_site_eV": {"B1": 189.19, "B2": 189.09, "B3": 187.92}, "binding_energy_shift_by_site_eV": {"B1": 1.29, "B2": 1.19, "B3": 0.02}, "initial_state_part_by_site_eV": {"B1": 1.24, "B2": 1.09, "B3": 0.11}, "screening_part_by_site_eV": {"B1": 0.05, "B2": 0.1, "B3": -0.09}, "counted_from": "the Fermi level", "reference_counted_from": "the Fermi level"}, "structure": {"cell": {"a": 3.01, "c": 13.97}, "sites": [["W", "4f", "1/3", "2/3", 0.6354], ["B", "2b", 0, 0, 0.25], ["B", "2c", "1/3", "2/3", 0.25], ["B", "4f", "1/3", "2/3", 0.0232]], "relaxed_in": "r²SCAN", "starting_structure": "a measured one from the Crystallography Open Database"}, "ground_state": {"method": "r²SCAN", "program": "our DFT code", "energy_above_hull_meV_per_atom": 34, "magnetic_order": "none"}, "notes_on_the_results": {"notes": ["The remaining notes are on the crystal's structure and ground state.", "The crystal lies 34 meV per atom above another structure of this formula, one from our own calculations in space group P6_3/mmc too but with its atoms arranged differently."]}, "run_times": {"this_property": ["VASP, r²SCAN ground state with its core levels, 2 runs: 29 s (3 atoms, 8,379 k-points) and 44 s (12 atoms, 1,024 k-points) on 16 vCPUs.", "VASP, r²SCAN ΔSCF core-level binding energy from a ground state and a core-hole run, 4 runs (48 k-points): from 12 min (81 atoms) to 22 min (108 atoms) on 16 vCPUs, summing to 67 min.", "Together these used 18 vCPU-hours.", "Its runs, timed or not, include those on its reference."]}}